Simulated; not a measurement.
{"title": "Al in place of Si, by its depth in Si(001)-2×1, with its top two layers of Ge", "sort": "surface segregation", "process": "epitaxy on Si from the vapour, or its doping, pretreatment or contamination", "equation": "Al (deep) + Si (shallow) → Al (shallow) + Si (deep)", "surface": "Si(001)-2×1, with its top two layers of Ge: rows of dimers, eight to a cell. It is clean.", "series": [{"series": "surface segregation, as the dopant changes (crystal: Si; face: (001)-2×1; cover: none; top layers: with its top two layers of Ge; where the dopant replaces only Si, whose outermost layer is the buried third one)", "what_changes": "the dopant", "here": "Al"}, {"series": "surface segregation, as the top layers change (dopant: Al; crystal: Si; face: (001)-2×1; cover: none)", "what_changes": "the top layers", "here": "with its top two layers of Ge, where the dopant replaces only Si, whose outermost layer is the buried third one"}], "method": {"slab": "The slab has 14 atomic layers, and was built at the bulk's r²SCAN+rVV10 lattice constants. Its lowest two layers are held, as is the underside's ending of H. The top's reconstruction and cover were chosen, and weren't tested against others. The dopant was relaxed from the lattice's sites. No other form, such as an interstitial, was searched for. For this record DFT relaxed all but the 64 held atoms of the slab's 256 (AlGe₃₂Si₁₉₁H₃₂), in a periodic cell of 15.37 by 15.37 Å at 90° (2.36 nm²) that is 32.5 Å high.", "dft": "Plane-wave PAW DFT in our DFT code, with a cutoff of 510 eV (around which the plane waves fade out), the single k-point (0.25, 0.25), Gaussian smearing of 0.02 eV and a dipole correction. Structures were converged on r²SCAN+rVV10's own forces, to 0.03 eV/Å unless a doubt says otherwise, by our optimiser, in which a learned potential only chooses the next point. Each energy is then a single point with a search for lower electronic states, magnetic ones included. The values in HSE06-D3(BJ), rev-vdW-DF2 and RPBE are such single points on r²SCAN+rVV10's structures, and not those methods' own minima or saddles. RPBE has no dispersion term, so can put a state that dispersion binds, as it does a large adsorbed molecule, far too high.", "search": "Each slab was relaxed by DFT from the built lattice, with no search for rebuilt forms, so a lower form may exist. DFT also began from forms that like cases had found.", "warnings": "The optimiser's points go through the program's interface for dynamics, which can warn of a trajectory's energy whenever the search jumps to an unrelated structure. A real change of electronic state at a given structure shows against its single point, and is then listed as a doubt."}, "known_errors": ["This sort of step missed our check against measurements. Against 6 measured segregation enthalpies on Si(001) and Ge(001), r²SCAN+rVV10 was off by 0.29 eV on average (53% of their mean size), and too low in 4. On the same structures the error was 0.30 eV (53%) in HSE06-D3(BJ), 0.26 eV (47%) in rev-vdW-DF2, 0.28 eV (51%) in RPBE. Of 9 differences over 0.3 eV between those cases, r²SCAN+rVV10 had the right sign in 8, and was off by 0.39 eV (72%) on average. The references are all one laboratory's, from growth that may not have reached equilibrium, and no compound was checked.", "On our structures, mostly of non-metals, VASP's single points repeated 133 of r²SCAN+rVV10's barriers to 0.008 eV on average (1% of their mean size), and 159 reaction energies to 0.012 eV (1%). A finer k-mesh moved such values by under 0.01 eV on average (under 1%), and by 0.17 eV at most.", "Segregation energies can depend more on the k-mesh than that average, where the dopant gives a carrier. A dopant can also give its carrier to the surface's own states, and its energy then needn't have levelled off by the deep reference's layer.", "Energies are electronic ones, extrapolated to no smearing, with no zero-point, thermal or entropy terms and no spin–orbit coupling. They hold for this slab and coverage, and the slab's size wasn't varied for this case."], "doubts": ["Some of these results are doubtful; see the notes after them."], "values": [{"quantity": "segregation energy to the third atomic layer (between the dimer rows)", "definition": "The neutral slab's energy with the Al atom there, less that with it in the ninth atomic layer, so it's negative where the shallower site is favoured. There is one Al atom to 236 Å² of the face, so neither state is the dilute bulk's. A state whose carrier was spread out was also relaxed from the structure and moments of one in which it's trapped.", "eV": {"r²SCAN+rVV10": -0.61, "HSE06-D3(BJ)": -0.62, "rev-vdW-DF2": -0.66, "RPBE": -0.73}, "agreement": "The slab's 3 methods with dispersion agree on the sign, and span 0.05 eV, or 8% of r²SCAN+rVV10's value. RPBE, without dispersion, has the same sign as r²SCAN+rVV10."}, {"quantity": "segregation energy to the third atomic layer (under a dimer row)", "definition": "As for the value before, at this site.", "eV": {"r²SCAN+rVV10": -0.65, "HSE06-D3(BJ)": -0.7, "rev-vdW-DF2": -0.42, "RPBE": -0.42}, "agreement": "The slab's 3 methods with dispersion agree on the sign, and span 0.28 eV, or 43% of r²SCAN+rVV10's value. RPBE, without dispersion, has the same sign as r²SCAN+rVV10."}, {"quantity": "segregation energy to the fourth atomic layer (between the dimer rows)", "definition": "As for the value before, at this site.", "eV": {"r²SCAN+rVV10": -0.33, "HSE06-D3(BJ)": -0.36, "rev-vdW-DF2": -0.39, "RPBE": -0.46}, "agreement": "The slab's 3 methods with dispersion agree on the sign, and span 0.06 eV, or 18% of r²SCAN+rVV10's value. RPBE, without dispersion, has the same sign as r²SCAN+rVV10."}, {"quantity": "segregation energy to the fourth atomic layer (under a dimer row)", "definition": "As for the value before, at this site.", "eV": {"r²SCAN+rVV10": -0.21, "HSE06-D3(BJ)": -0.12, "rev-vdW-DF2": -0.03, "RPBE": 0.0}, "agreement": "The slab's 3 methods with dispersion agree on the sign, and span 0.18 eV, or 86% of r²SCAN+rVV10's value."}, {"quantity": "segregation energy to the sixth atomic layer", "definition": "As for the value before, at this site.", "eV": {"r²SCAN+rVV10": -0.09, "HSE06-D3(BJ)": -0.09, "rev-vdW-DF2": -0.13, "RPBE": -0.17}, "agreement": "The slab's 3 methods with dispersion agree on the sign, and span 0.04 eV. RPBE, without dispersion, has the same sign as r²SCAN+rVV10."}], "notes": ["HSE06-D3(BJ)'s values are less sure, since the program warned of the state “Al in the third atomic layer (between the dimer rows)”, the state “Al in the fourth atomic layer (between the dimer rows)”, the state “Al in the sixth atomic layer” and the state “Al in the ninth atomic layer” (gap may close)."], "states": {"about": "All of these are r²SCAN+rVV10's, unless a key names another method. An atom's number is its place in the cell, and a bonded neighbour is any atom within about 1.3 times the sum of the covalent radii, which at a saddle can be a mere contact. Bader's charges are left out where their basins were doubtful, and on a slab with covalent bonds between like atoms, where their signs can mislead. Löwdin's are on another scale, and are too positive by the electrons that their orbitals miss, as their mean shows. Atoms' moments are Hirshfeld's. A slab's gap and edges are those of the whole thin slab at its k-points, surface states and underside included, so they aren't the material's own. Those points omit Γ, so they can overstate even the slab's gap, and serve only to compare states. The dipole is the whole cell's, and is positive where its positive end is on top.", "each": [{"state": "Al in the third atomic layer (between the dimer rows)", "formula": "AlGe₃₂Si₁₉₁H₃₂", "forms_relaxed_by_dft": 3, "bonded_neighbours_Å": {"Al38": "Ge22 2.44, Ge23 2.44, Si54 2.45, Si58 2.45"}, "loewdin_charges_e": {"Al38": 0.1, "mean of all atoms": 0.04}, "moments_muB": {"cell": 0.99}, "gap_eV": {"r²SCAN+rVV10": 0.07, "HSE06-D3(BJ)": 0.2}, "band_edges_from_the_vacuum_eV": {"HSE06-D3(BJ)": {"highest_filled": -5.07, "lowest_empty": -4.87}}, "dipole_e_Å": 0.03, "positions_Å": "Ge22 3.76 5.93 23.48; Ge23 7.77 5.61 23.48; Al38 5.76 5.77 22.09; Si54 5.74 3.81 20.62; Si58 5.80 7.72 20.62"}, {"state": "Al in the third atomic layer (under a dimer row)", "formula": "AlGe₃₂Si₁₉₁H₃₂", "forms_relaxed_by_dft": 2, "bonded_neighbours_Å": {"Al39": "Si55 2.44, Si59 2.51, Ge23 2.59, Ge24 2.59, Ge8 2.91, Ge11 3.08"}, "loewdin_charges_e": {"Al39": 0.14, "mean of all atoms": 0.04}, "moments_muB": {"cell": 1.0, "Ge7": 0.36, "Ge11": 0.12}, "gap_eV": {"r²SCAN+rVV10": 0.47, "HSE06-D3(BJ)": 0.74}, "band_edges_from_the_vacuum_eV": {"r²SCAN+rVV10": {"highest_filled": -4.99, "lowest_empty": -4.53}, "HSE06-D3(BJ)": {"highest_filled": -5.06, "lowest_empty": -4.32}}, "dipole_e_Å": 0.07, "positions_Å": "Ge8 10.84 4.01 24.15; Ge11 8.63 7.69 24.24; Ge23 7.46 5.76 23.61; Ge24 11.68 6.12 23.56; Al39 9.58 5.67 22.12; Si55 9.56 3.84 20.51; Si59 9.65 7.63 20.57"}, {"state": "Al in the fourth atomic layer (between the dimer rows)", "formula": "AlGe₃₂Si₁₉₁H₃₂", "forms_relaxed_by_dft": 3, "bonded_neighbours_Å": {"Al58": "Si75 2.42, Si74 2.44, Si38 2.45, Si42 2.45"}, "loewdin_charges_e": {"Al58": 0.06, "mean of all atoms": 0.04}, "moments_muB": {"cell": 1.0}, "gap_eV": {"r²SCAN+rVV10": 0.08, "HSE06-D3(BJ)": 0.21}, "band_edges_from_the_vacuum_eV": {"HSE06-D3(BJ)": {"highest_filled": -5.01, "lowest_empty": -4.8}}, "dipole_e_Å": 0.11, "positions_Å": "Si38 5.77 5.71 22.11; Si42 5.77 9.67 22.11; Al58 5.80 7.69 20.67; Si74 3.86 7.69 19.19; Si75 7.70 7.69 19.17"}, {"state": "Al in the fourth atomic layer (under a dimer row)", "formula": "AlGe₃₂Si₁₉₁H₃₂", "forms_relaxed_by_dft": 4, "bonded_neighbours_Å": {"Al59": "Si76 2.46, Si75 2.47, Si39 2.62, Si43 2.62"}, "loewdin_charges_e": {"Al59": 0.16, "mean of all atoms": 0.04}, "moments_muB": {"cell": 1.0, "Ge4": 0.54, "Ge3": 0.11}, "gap_eV": {"r²SCAN+rVV10": 0.79, "HSE06-D3(BJ)": 1.13}, "band_edges_from_the_vacuum_eV": {"r²SCAN+rVV10": {"highest_filled": -4.99, "lowest_empty": -4.2}, "HSE06-D3(BJ)": {"highest_filled": -5.09, "lowest_empty": -3.96}}, "dipole_e_Å": 0.05, "positions_Å": "Si39 9.60 5.44 22.17; Si43 9.60 9.94 22.17; Al59 9.61 7.69 20.82; Si75 7.67 7.69 19.31; Si76 11.57 7.69 19.32"}, {"state": "Al in the sixth atomic layer", "formula": "AlGe₃₂Si₁₉₁H₃₂", "forms_relaxed_by_dft": 3, "bonded_neighbours_Å": {"Al87": "Si102 2.41, Si103 2.42, Si71 2.43, Si75 2.43"}, "loewdin_charges_e": {"Al87": 0.05, "mean of all atoms": 0.04}, "moments_muB": {"cell": 0.79}, "gap_eV": {"r²SCAN+rVV10": 0.04, "HSE06-D3(BJ)": 0.13}, "band_edges_from_the_vacuum_eV": {"HSE06-D3(BJ)": {"highest_filled": -5.07, "lowest_empty": -4.93}}, "dipole_e_Å": 0.1, "positions_Å": "Si71 7.62 3.79 19.25; Si75 7.66 7.75 19.25; Al87 7.67 5.76 17.85; Si102 5.72 5.77 16.43; Si103 9.66 5.77 16.48"}, {"state": "Al in the ninth atomic layer", "formula": "AlGe₃₂Si₁₉₁H₃₂", "forms_relaxed_by_dft": 3, "bonded_neighbours_Å": {"Al139": "Si122 2.41, Si123 2.41, Si155 2.42, Si151 2.42"}, "loewdin_charges_e": {"Al139": 0.04, "mean of all atoms": 0.04}, "gap_eV": {"r²SCAN+rVV10": 0.0, "HSE06-D3(BJ)": 0.09}, "dipole_e_Å": 0.15, "positions_Å": "Si122 5.71 7.69 15.14; Si123 9.66 7.68 15.18; Al139 7.70 7.69 13.77; Si151 7.69 5.72 12.38; Si155 7.69 9.66 12.38"}]}, "notes_on_the_results": {"doubts": ["In the deep reference the dopant's carrier is spread out, while with the dopant in some shallower sites it's trapped on one other atom. Those values include that trapping, which a hybrid tends to favour.", "The slab is bonded otherwise in the state “Al in the third atomic layer (under a dimer row)” than in “Al in the ninth atomic layer” (Ge8–Al39 formed), so the energy between them includes that rebuilding.", "The slab is bonded otherwise in the state “Al in the fourth atomic layer (under a dimer row)” than in “Al in the ninth atomic layer” (Ge7–Si39, Ge8–Si39, Ge15–Si43 and Ge16–Si43 formed), so the energy between them includes that rebuilding."]}, "run_times": ["a run of our DFT code that needed more memory, 9 runs (256 atoms): 548 to 968 s each on 16 vCPUs (AMD EPYC, Intel Xeon).", "r²SCAN+rVV10 relaxation in our DFT code, with the learned potential PET-MAD choosing the steps, 9 runs (256 atoms): 448 to 1,385 s each on 32 vCPUs (AMD EPYC, Intel Xeon).", "r²SCAN+rVV10 single point in our DFT code, with a search for lower electronic states, 18 runs (256 atoms): 411 to 981 s each on 16 vCPUs (AMD EPYC, Intel Xeon, Intel Xeon 6975P-C).", "r²SCAN+rVV10 relaxation in our DFT code, with the learned potential PET-MAD choosing the steps, 9 runs (256 atoms): 638 to 1,854 s each on 16 vCPUs (AMD EPYC, Intel Xeon).", "rev-vdW-DF2 single point in our DFT code, with a search for lower electronic states, 6 runs (256 atoms): 193 to 1,209 s each on 16 vCPUs (AMD EPYC, AMD EPYC 9755, Intel Xeon).", "RPBE single point in our DFT code, with a search for lower electronic states, 6 runs (256 atoms): 178 to 684 s each on 16 vCPUs (AMD EPYC, Intel Xeon, Intel Xeon Platinum 8488C).", "HSE06-D3(BJ) single point in our DFT code, with a search for lower electronic states, 6 runs (256 atoms): 46 to 57 s each on one H100."]}